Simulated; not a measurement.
{"formula": "C12H10Cl3N2Sb", "space_group": "P-1", "property": "spin–orbit splittings at the band edges", "method": {"name": "r²SCAN with spin–orbit coupling", "program": "dft", "known_error": "In our tests on 11 semiconductors with no atom heavier than tellurium, r²SCAN's split-off energies were typically 5% under the measured ones (in Carrier and Wei, arXiv:cond-mat/0403409), while its gaps are usually too narrow, and its spin splittings have had only one test against measurement (Sakano et al., arXiv:1205.3005)."}, "notes": ["The bands, and so the gap, were made self-consistent with spin–orbit coupling, with no atom moved.", "The crystal has an inversion, which with time reversal keeps every level twofold, so no band's spins are split.", "Coordinates of k are in the reciprocal axes of the conventional cell.", "The remaining notes are on the crystal's structure and ground state.", "The gap in r²SCAN+rVV10 is typically 20 to 30% too narrow, by our tests."], "structure": {"cell": {"a": 8.879, "b": 8.995, "c": 9.318, "alpha": 79.52, "beta": 68.19, "gamma": 75.48}, "sites": [["N", "2i", 0.0794, 0.1264, 0.2121], ["N", "2i", 0.2666, 0.2389, 0.7236], ["H", "2i", 0.0843, 0.6936, 0.8553], ["H", "2i", 0.074, 0.506, 0.1293], ["H", "2i", 0.1635, 0.4065, 0.5852], ["H", "2i", 0.2548, 0.9595, 0.2775], ["H", "2i", 0.3139, 0.6025, 0.5921], ["H", "2i", 0.3081, 0.5733, 0.1482], ["H", "2i", 0.3802, 0.085, 0.864], ["H", "2i", 0.4248, 0.1412, 0.2705], ["H", "2i", 0.455, 0.737, 0.1216], ["H", "2i", 0.4922, 0.6796, 0.685], ["C", "2i", 0.0294, 0.2763, 0.1711], ["C", "2i", 0.1178, 0.3857, 0.1628], ["C", "2i", 0.2202, 0.0814, 0.2444], ["C", "2i", 0.249, 0.3803, 0.6487], ["C", "2i", 0.2625, 0.3418, 0.201], ["C", "2i", 0.3138, 0.1843, 0.2408], ["C", "2i", 0.3335, 0.4884, 0.6528], ["C", "2i", 0.3495, 0.4591, 0.1993], ["C", "2i", 0.3719, 0.2004, 0.8034], ["C", "2i", 0.4434, 0.4504, 0.7358], ["C", "2i", 0.4627, 0.3007, 0.8114], ["C", "2i", 0.47, 0.434, 0.2608], ["Sb", "2i", 0.0799, 0.0542, 0.7772], ["Cl", "2i", 0.0406, 0.773, 0.4033], ["Cl", "2i", 0.2371, 0.8237, 0.9796], ["Cl", "2i", 0.3023, 0.9173, 0.5708]], "relaxed_in": "r²SCAN+rVV10", "starting_structure": "a measured one from the Crystallography Open Database"}, "values": {"r²SCAN_gap_without_the_coupling_eV": 1.96, "r²SCAN_gap_with_the_coupling_eV": 1.95, "valence_top_at": "zone-boundary point k = (0.5, 0.5, 0)", "conduction_bottom_at": "zone-boundary point k = (0, 0, 0.5)", "valence_spin_splitting_meV": 0, "valence_spin_splitting_coefficient_α_eV_Å": 0, "conduction_spin_splitting_meV": 0, "conduction_spin_splitting_coefficient_α_eV_Å": 0}, "ground_state": {"method": "r²SCAN+rVV10", "program": "dft", "energy_above_hull_meV_per_atom": 225, "magnetic_order": "none"}, "notes_on_the_results": {"notes": ["Without the coupling, neither edge is a threefold level that lies clear of the other bands, so no split-off energy is given."]}, "run_times": {"this_property": ["r²SCAN single point, 2 runs (56 atoms): 11 s (18 k-points) and 27 s (80 k-points) on 16 vCPUs (AMD EPYC).", "r²SCAN single point with band energies, 2 runs (56 atoms, 18 k-points): 16 s (bands at 30 k-points) and 40 s (bands at 69 k-points) on 16 vCPUs (AMD EPYC).", "r²SCAN+SOC single point with band energies (56 atoms, 18 k-points, with a search for the band edges over many further k-points): 32 s on 16 vCPUs (AMD EPYC).", "Together these used 34 vCPU-minutes."]}}